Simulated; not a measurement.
{"formula": "Mg4AgAu3", "space_group": "R-3m", "property": "Mössbauer parameters", "of": {"nucleus": "197Au"}, "method": {"name": "r²SCAN", "program": "dft", "known_error": "Those of linear gold(I) were 11 to 38% too small, and those of square-planar gold(III) up to 1.9 mm/s off, most of all where the measured one is near zero."}, "notes": ["Spin–orbit coupling is left out, which can move the gradients at and beside Au. In our tests it moved some heavy elements' by next to nothing, and Bi's in Bi₂Se₃ by over half.", "The line was fitted to shifts from −1.47 to +2.45 mm/s, so one outside that range may be further off."], "caution": "Some of these results are doubtful; see the notes after them.", "structure": {"cell": {"a": 4.632, "c": 22.748}, "sites": [["Mg", "6c", 0, 0, 0.1271], ["Mg", "6c", 0, 0, 0.3771], ["Ag", "3a", 0, 0, 0], ["Au", "3b", 0, 0, 0.5], ["Au", "6c", 0, 0, 0.2537]], "relaxed_in": "r²SCAN", "starting_structure": "a calculated one from the Alexandria database"}, "values": {"sites": {"Au1": {"isomer_shift_mm_per_s": null, "quadrupole_splitting_mm_per_s": 0.08, "Vzz_1e21_V_per_m2": 0.77, "asymmetry": 0, "Vzz_axis": "along c (towards a neighbouring Mg)"}, "Au2": {"isomer_shift_mm_per_s": null, "quadrupole_splitting_mm_per_s": null}}}, "ground_state": {"method": "r²SCAN", "program": "dft", "energy_above_hull_meV_per_atom": 1, "magnetic_order": "none"}, "notes_on_the_results": {"notes": ["The parameters are for atoms at rest. Velocities are for the γ ray of 77.3 keV. The splitting has the sign of eQVzz, for the ground level's tabulated quadrupole moment Q of +547 mb (Stone, IAEA, INDC(NDS)-0833, 2021). A site's number counts its element's sites in the structure's order.", "At Au1 the isomer shift comes out as +4.42 mm/s.", "At Au1, a coarser mesh of k-points changes the quadrupole splitting by 0.02 mm/s.", "At Au2 the isomer shift comes out as +4.47 mm/s.", "At Au2 the calculation gives a quadrupole splitting of 0.00 mm/s, from Vzz = +0.009 along c (towards a neighbouring Mg) and η = 0 (a coarser mesh of k-points changes it by 0.01 mm/s), with Vzz in 10²¹ V/m². The mesh changes the quadrupole splitting by more than its size, so it isn't given as a value.", "By Löwdin's projections in the DFT code, Au1's d orbitals hold 9.84 electrons, and dxy + dx²−y² − (dxz + dyz)/2 − dz² is 0.00, with z along the axis of Vzz; Au2's d orbitals hold 9.83 electrons, and dxy + dx²−y² − (dxz + dyz)/2 − dz² is 0.00, with z along the axis of Vzz. These counts move charge from anions to cations, so they compare only between sites with like neighbours, and to about 0.03 electron. A positive imbalance makes Vzz more positive, but uneven p orbitals, which aren't counted, often outweigh it.", "The isomer shift is against a source in Pt, from the density at the nucleus by a straight line that is fitted to the measured shifts of 12 sites. It misses those by nearly a fifth of their range, so the shift isn't given as a value."]}, "run_times": {"this_property": ["r²SCAN single point with electric field gradients (8 atoms, 2,916 k-points): 91 s on 4 vCPUs (Intel Xeon).", "r²SCAN single point with electric field gradients on a coarser k-mesh as a check (8 atoms, 1,372 k-points): 1.8 min on 4 vCPUs (Intel Xeon).", "r²SCAN single point (8 atoms, 784 k-points): 20 s on 4 vCPUs (AMD EPYC).", "Together these used 15 vCPU-minutes."]}}